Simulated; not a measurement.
{"formula": "TeSe2", "space_group": "P-3m1", "property": "band gap", "method": {"name": "HSE06, without phonons or spin–orbit coupling, but for the values that name the coupling", "program": "dft"}, "notes": ["The change that spin–orbit coupling makes to the gap is from HSE06 made self-consistent with it.", "The gap with the coupling is the one to compare with measurement.", "In our tests on 16 gaps under 4 eV, HSE06 with the coupling was 0.2 eV narrower than measured on average, and it can be 1 eV narrower in an ionic crystal."], "caution": "Some of these results are doubtful; see the notes after them.", "values": {"band_gap_eV": 0.33, "gap_type": "direct", "valence_top_at": "A", "conduction_bottom_at": "A", "least_direct_gap_eV": 0.33, "band_gap_with_spin_orbit_eV": 0.13, "least_direct_gap_with_spin_orbit_eV": 0.13}, "structure": {"cell": {"a": 3.944, "c": 6.107}, "sites": [["Te", "1a", 0, 0, 0], ["Se", "2d", "1/3", "2/3", 0.2727]], "relaxed_in": "r²SCAN+rVV10", "starting_structure": "a calculated one from the Alexandria database"}, "ground_state": {"method": "r²SCAN+rVV10", "program": "dft", "energy_above_hull_meV_per_atom": 12, "band_gap_eV": 0.15, "band_gap_with_spin_orbit_eV": 0.0, "magnetic_order": "none"}, "notes_on_the_results": {"notes": ["In so narrow a gap the coupling may have inverted the bands, which this calculation doesn't check.", "The remaining notes are on the crystal's structure and ground state.", "The crystal lies 12 meV per atom above another structure of this formula, one from the Materials Project in space group C2, whose strongest bonds, judged by their lengths, form chains."], "on_the_method": {"known_error": "In our tests on 27 semiconductors to which it gave under 1 eV, HSE06 missed the measured gap by 0.2 eV on average."}}, "run_times": {"this_property": ["HSE06 single point with band energies, 3 runs (3 atoms, 240 k-points): from 20 s to 23 s (both of those: bands at 3 k-points) on 16 vCPUs (AMD EPYC), summing to 64 s.", "HSE06+SOC single point with band energies, 3 runs (3 atoms, 240 k-points): from 76 s to 2.0 min (both of those: bands at 3 k-points) on 16 vCPUs (AMD EPYC), summing to 4.8 min.", "Together these used 93 vCPU-minutes."]}}